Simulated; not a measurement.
{"formula": "Bi2Ti4O11", "space_group": "C2/c", "property": "Bader charges", "method": {"name": "r²SCAN, with Bader's analysis of the density", "program": "our DFT code", "known_error": "In our tests on over 100 crystals, our DFT code's and VASP's mean charges of an element differed by 0.01 e in the median, and by about 0.3 e at most, in perchlorates, where our DFT code's match a calculation with all the electrons."}, "notes": ["Sites are numbered by element in the order of the structure's list, and are given only where an element's atoms differ by 0.05 e or more.", "A Bader charge is not an oxidation state: in a salt it's usually smaller, and in an alloy it also counts how the atoms share the space.", "Our own script averages the atoms' charges, and gives any maximum of the density on a bond between two like atoms of a non-metal or metalloid to those atoms.", "The values leave out spin–orbit coupling."], "values": {"mean_charges_e": {"Bi": 1.97, "Ti": 2.35, "O": -1.21}, "charges_of_unlike_sites_e": {"O1": -1.18, "O2": -1.14, "O3": -1.23, "O4": -1.22, "O5": -1.25, "O6": -1.24}, "mean_basin_volumes_Å3": {"Bi": 19.0, "Ti": 6.9, "O": 13.0}}, "structure": {"cell": {"a": 14.671, "b": 3.805, "c": 15.003, "beta": 93}, "sites": [["Bi", "8f", 0.1788, 0.1714, 0.3198], ["Ti", "8f", 0.0522, 0.2506, 0.6403], ["Ti", "8f", 0.1464, 0.2601, 0.017], ["O", "4e", 0, 0.7722, 0.25], ["O", "8f", 0.054, 0.2497, 0.9253], ["O", "8f", 0.0786, 0.2519, 0.1285], ["O", "8f", 0.1376, 0.2469, 0.5345], ["O", "8f", 0.1839, 0.259, 0.7228], ["O", "8f", 0.2309, 0.2333, 0.9172]], "relaxed_in": "r²SCAN", "starting_structure": "a measured one from the Crystallography Open Database"}, "ground_state": {"method": "r²SCAN", "program": "our DFT code", "energy_above_hull_meV_per_atom": 0, "magnetic_order": "none"}, "notes_on_the_results": {"notes": ["The remaining notes are on the crystal's structure and ground state.", "Without spin–orbit coupling, a wide gap in r²SCAN of an oxide of Bi is typically within about 10% of the measured edge of absorption."]}, "run_times": {"this_property": ["Our DFT code, r²SCAN single point with Bader charges (34 atoms, 96 k-points): 18 s on 16 vCPUs (AMD EPYC)."]}}